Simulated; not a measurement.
{"formula": "Y3Pd2Ge4", "space_group": "C2/m", "property": "Bader charges", "method": {"name": "r²SCAN, with Bader's analysis of the density", "program": "our DFT code", "known_error": "In our tests on over 100 crystals, our DFT code's and VASP's mean charges of an element differed by 0.01 e in the median, and by about 0.3 e at most, in perchlorates, where our DFT code's match a calculation with all the electrons."}, "notes": ["Sites are numbered by element in the order of the structure's list, and are given only where an element's atoms differ by 0.05 e or more.", "A Bader charge is not an oxidation state: in a salt it's usually smaller, and in an alloy it also counts how the atoms share the space.", "Our own script averages the atoms' charges, and gives any maximum of the density on a bond between two like atoms of a non-metal or metalloid to those atoms.", "Electrons between the atoms, as in an electride, count as an atom's unless the density has a maximum there."], "values": {"mean_charges_e": {"Y": 1.68, "Pd": -0.81, "Ge": -0.85}, "charges_of_unlike_sites_e": {"Ge1": -0.71, "Ge2": -0.99}, "mean_basin_volumes_Å3": {"Y": 15.8, "Pd": 20.7, "Ge": 22.9}}, "structure": {"cell": {"a": 10.789, "b": 4.257, "c": 8.255, "beta": 107.71}, "sites": [["Y", "2a", 0, 0, 0], ["Y", "4i", 0.3718, 0, 0.3059], ["Pd", "4i", 0.3125, 0, 0.64], ["Ge", "4i", 0.0769, 0, 0.4004], ["Ge", "4i", 0.2911, 0, 0.9356]], "relaxed_in": "r²SCAN", "starting_structure": "a calculated one from the Alexandria database"}, "ground_state": {"method": "r²SCAN", "program": "our DFT code", "energy_above_hull_meV_per_atom": 22, "magnetic_order": "none"}, "run_times": {"this_property": ["Our DFT code, r²SCAN single point with Bader charges (9 atoms, 480 k-points): 11 s on 16 vCPUs (AMD EPYC)."]}}